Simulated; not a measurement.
{"formula": "YTaO4", "space_group": "P2_1/c", "property": "elastic stiffness", "method": {"name": "r²SCAN, from the stresses under strains of about 1% with the atoms relaxed, at 0 K", "program": "dft", "known_error": "In our tests of r²SCAN on semiconductors and insulators without moments, the bulk modulus was typically 6% from the measured one (167 crystals), and the shear modulus 4%, mostly too high (57)."}, "notes": ["The constants are the independent ones, in Voigt's notation, with x along a and y in the plane of a and b.", "The first three moduli are a polycrystal's, as Hill's means of Reuss's and Voigt's bounds, and they give the sound speeds and the Debye temperature. The hydrostatic bulk modulus is a single crystal's, in the limit of zero pressure. The minimum conductivity is Cahill's estimate of what vibrations alone would carry in the same solid fully disordered, at high temperature, and isn't the crystal's.", "An elastically stable crystal can still have unstable vibrations.", "The values leave out spin–orbit coupling.", "The remaining notes are on the crystal's structure and ground state.", "In a wide-gap oxide of Ti, V, Nb, Ta, Mo or W, the gap in r²SCAN is typically 0 to 15% below the measured edge of absorption, by our tests."], "caution": "Some of these results are doubtful; see the notes after them.", "structure": {"cell": {"a": 5.847, "b": 4.958, "c": 5.769, "beta": 110.11}, "sites": [["Y", "2a", 0, 0, 0], ["Ta", "2d", 0.5, 0, 0.5], ["O", "4e", 0.1766, 0.1584, 0.3821], ["O", "4e", 0.3793, 0.715, 0.6844]], "relaxed_in": "r²SCAN", "starting_structure": "a calculated one from the Alexandria database"}, "values": {"bulk_modulus_GPa": 193, "shear_modulus_GPa": 93.2, "young_modulus_GPa": 241, "poisson_ratio": 0.29, "elastically_stable": true, "elastic_constants_GPa": {"C11": 259, "C12": 156, "C13": 133, "C22": 268, "C23": 152, "C33": 362, "C44": 138, "C55": 102, "C66": 153, "C15": 42.2, "C25": -22.6, "C35": 41.7, "C46": -48.8}, "density_g_per_cm3": 7.06, "hydrostatic_bulk_modulus_GPa": 189, "bulk_modulus_bounds_GPa": [189, 197], "shear_modulus_bounds_GPa": [78.1, 108], "universal_anisotropy_index": 2.0, "bulk_over_shear_modulus": 2.07, "young_moduli_along_x_y_z_GPa": [136, 126, 244], "linear_compressibilities_along_x_y_z_per_TPa": [2.55, 1.32, 1.43], "longitudinal_sound_speed_km_per_s": 6.7, "transverse_sound_speed_km_per_s": 3.63, "mean_sound_speed_km_per_s": 4.05, "debye_temperature_K": 512, "minimum_lattice_thermal_conductivity_W_per_m_K": 1.4}, "measured": ["Measured on YTaO4 (P2/c): Young's modulus 182 GPa (film, nanoindentation).", "Measured on YTaO4 (phase not stated): density 7.5 g/cm³ (Nb-activated phosphor).", "Measured on YTaO4 (C2/c): mean speed of sound 2.948 km/s (polycrystal, ultrasonic pulse echo)."], "ground_state": {"method": "r²SCAN", "program": "dft", "energy_above_hull_meV_per_atom": 83, "magnetic_order": "none"}, "notes_on_the_results": {"notes": ["The crystal is so anisotropic that its polycrystal's shear modulus, and what follows from that, is only a rough guide.", "The remaining notes are on the crystal's structure and ground state.", "The crystal lies 83 meV per atom above another structure of this formula, a measured one (COD 1535553) in space group P2/c."]}, "run_times": {"this_property": ["r²SCAN relaxation in a fixed cell for the elastic constants, 9 runs (12 atoms, 120 k-points): from 7 s (1 step) to 12 s (4 steps) on 16 vCPUs, summing to 85 s."]}}